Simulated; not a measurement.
{"step": "Al(CH3)2* + ZrF4* → Al(CH3)2F* + ZrF3*", "face": "D0₂₃-ZrAl₃(110)", "about": "Part of a network of reactions for the thermal atomic layer deposition of ZrAl3 on itself. The slab was cut from the crystal at rev-vdW-DF2's lattice (a = 4.007, c = 17.296 Å), and is 8.6 Å thick, with its lowest 57% of atoms held and Al outermost. In rev-vdW-DF2 it had the lowest surface energy of 26 endings of 5 low-index faces that aren't polar, each in its smallest cell, at chemical potentials midway between those of the film's equilibria with its two neighbouring solids. In rev-vdW-DF2's tests of this slab with Cl, CO and an adatom, a finer k-mesh than the energies' moved an energy of adsorption by up to 0.03 eV (1.9%), a wider cell (where the site was the same) by 0.01 eV (0.7%), and more held layers by 0.05 eV (3.6%), where the percentages are of those energies' mean size. The film is taken to be this form of the crystal, though it may grow in another, or be amorphous.", "method": "Plane-wave PAW DFT in our DFT code. rev-vdW-DF2 made the structures and vibrations, from starts that learned potentials proposed, and r²SCAN+rVV10, optB88-vdW and RPBE are single points on those structures. optB88-vdW is close kin to rev-vdW-DF2, so their agreement shows little, and RPBE has no dispersion, so it binds large fragments too weakly. A star marks what is adsorbed. Each fragment is alone in its cell on a clean face, where a film that grows is crowded and rough. Energies are electronic, with no zero-point energy unless they say so. The slab is Al66Zr18, with its lowest 48 atoms held, in a cell of 1.47 nm² by 25 Å, with a dipole correction. Its k-mesh is 2×2 shifted for structures and 3×3 shifted for energies, which are extrapolated from a Gaussian smearing of 0.2 eV. Each energy had a search for lower electronic states. rev-vdW-DF2's also tested for a magnet, and the other methods have spin only where it found one. Wavenumbers are with the slab held still, so by the reduced mass the stretch of a bond to one of its atoms is too low, by up to about half where that atom is much the lighter. Reactants and products are each at their lowest found, and apart, from runs that aren't among those timed here. For a metal complex that any cycle doses, a whole silane, H2, O2, O3 and N2O, that is only among the forms in which it lands from the gas. Atoms count as bonded within 1.22 times the sum of their covalent radii plus 0.1 Å, and hollows of different stacking aren't told apart.", "search": "The learned potential PET-MAD began 18 scans and 40 guesses with the bonds half made, and refined the lowest, which it also tried at 24 other places. Another learned potential climbed from 32 copies of the lowest tops. DFT tried 4 of the lowest paths, and a lower one may exist. Moves between sites and conformers are taken to be faster than the step. One calculator jumped between all these structures, which is the likely cause of any warning on its trajectory's energy.", "known_errors": ["Against 15 barriers of small molecules on Ru, Rh, Ir and NiAl, derived from measurements (three are those of functionals that match molecular beams, one of them RPBE), the mean absolute error was 0.41 eV (46% of the mean size) in rev-vdW-DF2, 0.50 (55%) in r²SCAN+rVV10, 0.35 (39%) in optB88-vdW and 0.16 (18%) in RPBE. On average rev-vdW-DF2 put the 7 from the gas 0.56 eV (77%) too low, the 5 splittings on the surface 0.29 eV (31%) too low and the 3 recombinations 0.28 eV (22%) too high. In rev-vdW-DF2, 29 differences between them of over 0.2 eV (0.87 on average) were 58% off, and 86% had the right sign. So rev-vdW-DF2 missed our pass mark (0.2 eV and 25%, with differences under 50% off and 85% right in sign). RPBE met it. Trends between faces are barely tested. No measured case had a halogen, a precursor or a large ligand, or was on Mo or a silicide.", "In all 26 whole reactions that were checked against tabulated enthalpies (of metal halides, carbonyls and RuO₄), all four methods put the way from the gaseous precursor to the film too far uphill, by a mean 1.6 to 1.9 eV a molecule (47% to 57% of the mean size). Their spread doesn't show this error, and how it's shared among the steps is unknown.", "A random 162 steps were searched again on PET-MAD alone, about three times as hard and from another seed. In rev-vdW-DF2 its top was over 0.1 eV lower (about 14% of a typical barrier) in 24, and that much higher in 11. Only 10 of the lower ones were converged saddles that lead to the products, and those were at most 0.5 eV lower.", "As a test of the program alone, VASP made r²SCAN+rVV10 single points on the same structures for 1099 steps of smaller fragments without spin. Its barriers differed from our DFT code's by a mean 0.004 eV (0.6% of their mean size), and by at most 0.03."], "outcome": "The top is a saddle that was converged on DFT's forces, with a negative curvature along its mode. DFT relaxations from its two sides gave the structures before and after it. Those could stop at 0.05 eV/Å, so either may be a shelf and no true minimum.", "top_above_the_reactants_eV": {"rev-vdW-DF2": 0.66, "r²SCAN+rVV10": 0.74, "optB88-vdW": 0.62, "RPBE": 0.6, "range": "0.14 eV, 21% of their mean size (0.12 eV without RPBE)"}, "reaction_energy_eV": {"rev-vdW-DF2": 0.46, "r²SCAN+rVV10": 0.43, "optB88-vdW": 0.44, "RPBE": 0.29, "range": "0.17 eV, 42% of their mean size (0.03 eV without RPBE)", "signs": "agree"}, "rates": {"about": "By transition-state theory, at kT/h over the highest in free energy of the top and the two sides, with no tunnelling, diffusion or count of equivalent paths. Where two fragments meet, a constant is per site, and is to be multiplied by both coverages. The adsorbate's atoms vibrate harmonically on a rigid slab, with imaginary modes and those under 50 cm⁻¹ raised to that, which understates the entropy of what is loosely bound.", "°C": [200, 300, 400], "forward": {"rev-vdW-DF2_zero_point_change_to_the_top_eV": -0.01, "rev-vdW-DF2_prefactor_over_the_top_at_300_°C_per_s": "8.4e+12", "log10_rate_constant_per_s": {"rev-vdW-DF2": [5.9, 7.2, 8.0], "r²SCAN+rVV10": [5.1, 6.5, 7.5], "optB88-vdW": [6.4, 7.5, 8.3], "RPBE": [6.6, 7.7, 8.5], "range": [1.5, 1.2, 1.0], "range_without_RPBE": [1.3, 1.0, 0.8]}}, "backward": {"rev-vdW-DF2_zero_point_change_to_the_top_eV": -0.02, "rev-vdW-DF2_prefactor_over_the_top_at_300_°C_per_s": "5.1e+12", "log10_rate_constant_per_s": {"rev-vdW-DF2": [10.8, 11.1, 11.4], "r²SCAN+rVV10": [9.7, 10.2, 10.6], "optB88-vdW": [10.9, 11.3, 11.5], "RPBE": [9.6, 10.2, 10.6], "range": [1.3, 1.1, 0.9], "range_without_RPBE": [1.2, 1.1, 0.9]}}}, "in_rev-vdW-DF2": {"apart": {"Al(CH3)2*": "Al to 3 Al and 1 Zr; C to 1 Al", "ZrF4*": "Zr to 4 Al and 1 Zr; F to 1 Al (×4)", "Al(CH3)2F*": "Al to 2 Al and 1 Zr; C to 1 Al; F to 1 Al", "ZrF3*": "Zr to 5 Al; F to 1 Al (×2)"}, "along_the_path": {"before": {"eV_against_the_top_on_the_structures_mesh": -0.68, "parting_Zr10–F13_Å": 2.11, "forming_Al1–F13_Å": 3.43, "bonded": "Al to 4 Al and 1 Zr; Zr to 4 Al and 1 Zr; F to 1 Al (×4)"}, "top": {"eV_against_the_top_on_the_structures_mesh": 0.0, "parting_Zr10–F13_Å": 3.2, "forming_Al1–F13_Å": 1.93, "bonded": "Al to 2 Al and 1 Zr; Zr to 4 Al and 1 Zr; F to 1 Al (×3)"}, "after": {"eV_against_the_top_on_the_structures_mesh": -0.04, "parting_Zr10–F13_Å": 3.49, "forming_Al1–F13_Å": 1.88, "bonded": "Al to 4 Al and 1 Zr; C to 1 Al; Zr to 4 Al and 1 Zr; F to 1 Al (×3)"}}, "at_the_top": {"bonds_to_the_slab_Å": {"Al1–Al(s)": [2.88, 2.9], "Al1–Zr(s)": [3.07], "Zr10–Zr(s)": [3.01], "Zr10–Al(s)": [3.03, 3.06, 3.24, 3.27], "F12–Al(s)": [1.98], "F13–Al(s)": [1.88], "F14–Al(s)": [1.97]}, "own_bonds_Å": {"Al1–C2": 1.98, "Al1–C6": 2.03, "Zr10–F11": 1.91, "Zr10–F12": 2.05, "Al1–F13": 1.93, "Zr10–F14": 2.05}, "bader_charge_e": -1.35, "bader_charges_e": {"Al1": 1.76, "C2": -0.7, "C6": -0.75, "Zr10": 1.74, "F11": -0.69, "F12": -0.84, "F13": -0.97, "F14": -0.85}, "work_function_eV": {"clean": 4.21, "with_it": 4.24}, "d_band_centre_of_the_bonded_atoms_when_clean_eV": 1.24, "largest_move_of_a_slab_atom_Å": 0.13, "wavenumbers_cm-1": "25 66 78 81 96 103 109 114 132 136 143 154 156 159 183 204 217 227 244 314 376 449 464 512 545 580 618 624 644 691 1170 1178 1381 1391 1393 1401 2886 2909 2950 2971 2989 2996", "structure_Å": "Al1 0.00 0.00 1.55; C2 -1.03 -1.19 2.75; H3 -0.40 -2.05 3.03; H4 -1.26 -0.65 3.69; H5 -1.97 -1.59 2.35; C6 1.86 0.21 2.35; H7 2.35 1.17 2.13; H8 1.55 0.23 3.41; H9 2.62 -0.59 2.30; Zr10 -3.66 2.78 1.57; F11 -2.63 4.07 2.53; F12 -3.30 0.78 1.88; F13 -0.62 1.80 1.83; F14 -5.67 3.16 1.72; Zr(s) -0.44 -0.10 -1.49; Al(s) -0.84 2.33 0.04; Al(s) 2.16 -0.63 -0.26; Zr(s) -3.34 2.79 -1.42; Al(s) -2.88 0.26 0.02; Al(s) -6.05 3.36 -0.20; Al(s) -3.94 5.42 -0.34"}}, "doubts": ["Some of these results are doubtful; see the notes after them."], "notes_on_the_results": {"doubts": ["On a rigid slab the saddle has no imaginary mode, so its lowest one is left out of the rates."]}, "run_times": ["a search for a fragment's poses with the learned potential PET-MAD (93 atoms): 835 s on 16 vCPUs (Intel Xeon).", "a search for a step's saddles with the learned potential PET-MAD (98 atoms): 2,742 s on 16 vCPUs (Intel Xeon).", "rev-vdW-DF2 search for a saddle and its ends in our DFT code, with the learned potential PET-MAD choosing the steps, 2 runs (98 atoms): 820 to 2,716 s each on 16 vCPUs (Intel Xeon).", "rev-vdW-DF2 relaxation of a slab in our DFT code (84 atoms): 34 s on 16 vCPUs (Intel Xeon).", "rev-vdW-DF2 single point on a slab in our DFT code, with a search for lower electronic states, 3 runs (84 to 98 atoms): 63 to 842 s each on 16 vCPUs (AMD EPYC, Intel Xeon).", "r²SCAN+rVV10 single point on a slab in our DFT code, with a search for lower electronic states, 2 runs (84 to 98 atoms): 99 to 182 s each on 16 vCPUs (AMD EPYC, Intel Xeon).", "optB88-vdW single point on a slab in our DFT code, with a search for lower electronic states, 2 runs (84 to 98 atoms): 56 to 57 s each on 16 vCPUs (AMD EPYC).", "RPBE single point on a slab in our DFT code, with a search for lower electronic states, 2 runs (84 to 98 atoms): 31 to 40 s each on 16 vCPUs (AMD EPYC).", "searches for saddles and their ends with a learned potential, and not DFT (98 atoms): 55 s on one shared H100.", "rev-vdW-DF2 force constants of an adsorbate by finite differences in our DFT code, 3 runs (98 atoms): 337 to 692 s each on 16 vCPUs (AMD EPYC, Intel Xeon)."]}